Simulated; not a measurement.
{"formula": "SrLaTeSe", "space_group": "R3m", "property": "optical response and colour of a metal", "method": {"name": "r²SCAN+rVV10", "program": "dft", "known_error": "In our tests on 21 metals, its reflectance near 633 nm missed the measured one by 4 percentage points in the median, but by 19 to 28 in copper, TiN and AuAl₂, and in an earlier test by 38 in VN."}, "notes": ["The spectrum is that of independent particles, without local fields or spin–orbit coupling. The free electrons' damping isn't calculated, but taken as 0.1 eV. The transitions between bands are smeared by 0.1 eV, and their lifetimes, which would smooth peaks and dips, are left out.", "A reflectance is a flat surface's at normal incidence, and the colour is that of its mirror reflection in daylight. They and ε are means over polarisations. The film is free-standing and has that mean ε, and the sunlight is AM1.5G. The sphere is far smaller than the wavelength, and a value for a range is a mean over photon energy. The dip is the lowest clear local minimum from 390 to 750 nm, and its place is only rough.", "r²SCAN+rVV10 misplaces the f levels of La, so the transitions from or to them are unreliable.", "The lowest plasmon is taken as the first energy at which ε₁ rises through zero with an ε₂ under 2, or under 5 if that zero is sharp. The strongest peak of energy loss can lie far higher."], "structure": {"cell": {"a": 4.446, "c": 22.363}, "sites": [["Sr", "3a", 0, 0, 0], ["La", "3a", 0, 0, 0.4878], ["Te", "3a", 0, 0, 0.2425], ["Se", "3a", 0, 0, 0.7445]], "relaxed_in": "r²SCAN+rVV10", "starting_structure": "a calculated one from the Alexandria database"}, "values": {"unscreened_plasma_energy_of_free_electrons_eV": 3.39, "least_unscreened_plasma_energy_over_polarisations_eV": 3.06, "polarisation_of_plasmon_and_onset": "across c", "lowest_plasmon_eV": 1.43, "interband_onset_eV": null, "width_of_clear_window_above_plasmon_eV": 0.0, "reflectance_percent": {"450 nm": 16, "550 nm": 12, "633 nm": 13, "650 nm": 14}, "permittivity_at_633_nm": {"ε1": 2.3, "ε2": 1.6}, "dip_in_reflectance": {"wavelength_nm": 530, "reflectance_percent": 12}, "interband_ε2": {"0.5 eV": 7.2, "0.75 eV": 10, "1 eV": 3.3, "1.25 eV": 1.7, "1.5 eV": 1.6, "2 eV": 1.4, "3 eV": 2.0, "5 eV": 6.8}, "colour_CIELAB": {"L*": 42, "a*": 6, "b*": -9, "C*": 11}, "sunlight_absorbed_by_an_opaque_piece_percent": 67, "daylight_through_a_10_nm_film_percent": 81, "width_of_hyperbolic_range_eV": 0.0, "absorption_of_a_small_sphere_in_water_um2_per_um3": {"400 to 700 nm": 8.0, "700 to 1350 nm": 23}, "mean_interband_ε2_from_800_to_2500_nm": 4.3}, "ground_state": {"method": "r²SCAN+rVV10", "program": "dft", "energy_above_hull_meV_per_atom": 79, "magnetic_order": "none"}, "notes_on_the_results": {"notes": ["The free electrons' plasma energy is 3.39 eV (3.5 across c and 3.1 along c). The plasmon is given for light polarised across c, where the crystal conducts best. With the transitions between bands, the lowest plasmon lies at 1.43 eV, where that polarisation's ε₁ rises through zero and ε₂, with the free electrons' part, is 1.9. By axis, the lowest plasmons are: 1.43 eV across c and 1.48 eV (a zero at 0.65 eV is too damped) along c.", "Up to 8 eV, the mean ε₂ of the transitions between bands has local peaks of 2.9 at 1.7 eV and 8.5 at 6.3 eV. For light polarised across c, the ε₂ of the transitions between bands is already over 1 at 0.3 eV, the lowest energy that is looked at, so no onset is given. But it falls under 1 higher up. Counting only energies below 5 eV, it stays there longest from 2.37 eV, and that stretch ends at 2.83 eV. It is over 1 at the plasmon, so no clear window, in which it would stay under 1, opens there.", "Between 0.5 and 5 eV, a small sphere of it in water absorbs with its most prominent peak at 1.23 eV, where its cross-section for each volume is 58 μm² per μm³ and ε is −3.4 + 2.0i. The sphere's plasmon needs ε₁ near −3.5 and a small ε₂.", "From 6.51 eV to 6.82 eV, ε₁ is negative for one polarisation and positive for another, and that is the widest of several such stretches. But to count as hyperbolic it has to be larger in size than ε₂ in both, and no such range is 0.05 eV wide. Within that stretch it comes nearest at 6.59 eV, where ε is −0.68 + 8.0i across c and 0.61 + 7.8i along c."]}, "run_times": {"this_property": ["r²SCAN+rVV10 single point with independent-particle optics (4 atoms, 500 k-points, 79 bands, k·p interpolation between the k-points): 64 s on 4 vCPUs (Intel Xeon)."]}}